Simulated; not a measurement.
{"formula": "SrAu2Sn3", "space_group": "C2/m", "property": "relaxed structure and formation energy", "method": {"name": "r²SCAN", "program": "our DFT code", "known_error": "On alloys and other crystals with few anions or none in our tests, it missed measured formation enthalpies by 0.05 eV per atom and volumes by 1.5% on average. Its competing phases and elements may have used any of our builds. Put on one zero, their energies agreed within 0.13 meV per atom in nine of ten, but about one magnetic run in fifty ended in another state."}, "notes": ["The values with spin–orbit coupling rest on a further run, with no atom moved. All the others leave it out. In our tests on six compounds, our DFT code and VASP differed by 0.01 eV per atom on average in the coupling's effect on the formation energy.", "The hull is built from a list of measured and predicted phases of these elements, in the same method. Most of those were relaxed by a learned potential and then loosely by DFT, which in a few left the potential's cell as it was.", "In our tests the cohesive energies of 22 transition metals missed by 0.4 eV per atom on average, and a compound carries its elements' errors in proportion.", "The states at the Fermi level are averaged over about 0.1 eV.", "A label such as Au1 counts that element's sites, in the structure's order.", "The formation energy is relative to fcc Sr (ferromagnetic in r²SCAN, unlike the real metal; the moments lower that metal by about 8 meV per Sr atom), fcc Au and grey Sn.", "Our list of phases has no other structure of this formula, so none was compared.", "r²SCAN puts grey tin, the reference for Sn, about 0.1 eV per atom too far below white tin, the metal (against the real difference in Mehl et al., arXiv:2010.07168). So a metal's formation energy can be about 0.1 eV too high for each Sn atom, as our fit to measured intermetallics also finds, with a wide scatter. That changes its energy above the hull only where elemental Sn is a competing phase."], "values": {"formation_energy_eV_per_atom": -0.421, "energy_above_hull_meV_per_atom": 66, "cohesive_energy_eV_per_atom": 3.49, "band_gap_eV": 0.0, "states_at_fermi_level_per_eV_per_atom": 0.33, "unenhanced_sommerfeld_coefficient_mJ_per_K2_per_mol_of_atoms": 0.77, "density_g_per_cm3": 8.94, "volume_Å3_per_atom": 25.92, "magnetic_order": "none", "formation_energy_with_spin_orbit_eV_per_atom": -0.431, "band_gap_with_spin_orbit_eV": 0.0, "states_at_fermi_level_with_spin_orbit_per_eV_per_atom": 0.33, "dimensions_of_bonding": 3, "is_polar": false, "nearest_neighbours_Å": {"Au–Sn": 2.78, "Sr–Au": 3.28}, "neighbours": {"Sr": "6 Au (2 at 3.28, 2 at 3.44 and 2 at 3.78 Å) and 7 Sn at 3.36 to 3.77 Å [1 more Sn at 4.29 Å]", "Au1": "6 Sn (3 at 2.81, 2 at 2.83 and 1 at 2.93 Å) and 2 Sr at 3.78 Å", "Au2": "4 Sn (2 at 2.78, 1 at 2.93 and 1 at 2.95 Å), 1 Au at 2.81 Å and 4 Sr (2 at 3.28 and 2 at 3.44 Å)", "Sn1": "3 Au (2 at 2.78 and 1 at 2.93 Å), 3 Sn (1 at 2.83 and 2 at 3.19 Å) and 2 Sr at 3.52 and 3.77 Å", "Sn2": "3 Au (2 at 2.83 and 1 at 2.93 Å), 3 Sn (2 at 3.19 and 1 at 3.26 Å) and 3 Sr (1 at 3.36 and 2 at 3.58 Å)", "Sn3": "4 Au (3 at 2.81 and 1 at 2.95 Å), 1 Sn at 3.26 Å and 2 Sr at 3.50 Å"}, "lowest_mixture_of_other_formulas": [{"formula": "SrAu2Sn2", "space_group": "P4/nmm", "share_of_atoms": 0.833, "formation_energy_eV_per_atom": -0.585, "structure_is_from": "the Materials Project"}, {"formula": "Sn", "share_of_atoms": 0.167}], "energy_above_that_mixture_meV_per_atom": 66}, "structure": {"cell": {"a": 17.175, "b": 4.494, "c": 8.596, "beta": 110.36}, "sites": [["Sr", "4i", 0.1275, 0, 0.1091], ["Au", "4i", 0.1953, 0, 0.6474], ["Au", "4i", 0.5006, 0, 0.1641], ["Sn", "4i", 0.0298, 0, 0.6753], ["Sn", "4i", 0.3325, 0, 0.178], ["Sn", "4i", 0.3385, 0, 0.5611]], "relaxed_in": "r²SCAN", "before_relaxation": {"source": "a calculated one from the Alexandria database", "space_group": "C2/m", "cell": {"a": 17.417, "b": 4.512, "c": 8.678, "beta": 112.47}, "sites": [["Sr", "4i", 0.1239, 0, 0.1246], ["Au", "4i", 0.203, 0, 0.6623], ["Au", "4i", 0.4955, 0, 0.161], ["Sn", "4i", 0.0373, 0, 0.6787], ["Sn", "4i", 0.3221, 0, 0.1476], ["Sn", "4i", 0.3388, 0, 0.5502]]}}, "notes_on_the_results": {"notes": ["DFT reaches this structure both by itself and after a learned potential has taken the relaxation's first steps. No distortion of lower symmetry was looked for, except any that an order of spins or orbitals brings, so the crystal may be unstable against one.", "No lower state came from starting with parallel spins."]}, "run_times": {"relaxation_and_ground_state": ["The learned potential PET-MAD, first guess at the structure, which DFT may not use (12 atoms): 13 s on 4 vCPUs (AMD EPYC).", "Our DFT code, r²SCAN single point, 3 runs (12 atoms): from 16 s (108 k-points, light settings) to 17 s (36 k-points, spin-polarised) on 4 vCPUs (AMD EPYC), summing to 50 s.", "Our DFT code, r²SCAN single point, 3 runs (12 atoms): from 9 s (108 k-points, spin-polarised, light settings) to 17 s (360 k-points) on 16 vCPUs (AMD EPYC), summing to 39 s.", "Our DFT code, r²SCAN relaxation, 2 runs (12 atoms): 20 s (135 k-points, 7 steps) and 22 s (48 k-points, 6 steps) on 16 vCPUs.", "Our DFT code, r²SCAN single point with band energies (12 atoms, 160 k-points, bands at 225 k-points): 19 s on 16 vCPUs (AMD EPYC).", "Our DFT code, r²SCAN single point with density of states (12 atoms, 80 k-points, 640-point k-mesh for the density of states): 20 s on 16 vCPUs (AMD EPYC).", "Our DFT code, r²SCAN+SOC single point with density of states (12 atoms, 80 k-points, 640-point k-mesh for the density of states): 68 s on 16 vCPUs (AMD EPYC).", "Together these used 54 vCPU-minutes."]}}